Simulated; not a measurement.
{"formula": "MoIr5", "space_group": "Cmmm", "property": "Bader charges", "method": {"name": "r²SCAN, with Bader's analysis of the density", "program": "our DFT code", "known_error": "In our tests on over 100 crystals, our DFT code's and VASP's mean charges of an element differed by 0.01 e in the median, and by about 0.3 e at most, in perchlorates, where our DFT code's match a calculation with all the electrons."}, "notes": ["Sites are numbered by element in the order of the structure's list, and are given only where an element's atoms differ by 0.05 e or more.", "A Bader charge is not an oxidation state: in a salt it's usually smaller, and in an alloy it also counts how the atoms share the space.", "Our own script averages the atoms' charges, and gives any maximum of the density on a bond between two like atoms of a non-metal or metalloid to those atoms.", "Electrons between the atoms, as in an electride, count as an atom's unless the density has a maximum there.", "The values leave out spin–orbit coupling."], "values": {"mean_charges_e": {"Mo": 1.25, "Ir": -0.25}, "charges_of_unlike_sites_e": {"Ir1": -0.31, "Ir2": -0.23, "Ir3": -0.24}, "mean_basin_volumes_Å3": {"Mo": 11.3, "Ir": 15.0}}, "structure": {"cell": {"a": 3.859, "b": 11.534, "c": 3.874}, "sites": [["Mo", "2a", 0, 0, 0], ["Ir", "2c", 0.5, 0, 0.5], ["Ir", "4i", 0, 0.3395, 0], ["Ir", "4j", 0, 0.1659, 0.5]], "relaxed_in": "r²SCAN", "starting_structure": "a calculated one from the Alexandria database"}, "ground_state": {"method": "r²SCAN", "program": "our DFT code", "energy_above_hull_meV_per_atom": 17, "magnetic_order": "none"}, "run_times": {"this_property": ["Our DFT code, r²SCAN single point with Bader charges (6 atoms, 972 k-points): 26 s on 4 vCPUs (AMD EPYC)."]}}